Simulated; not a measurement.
{"formula": "ZnSeO4", "space_group": "Cmcm", "property": "band gap", "method": {"name": "HSE06, without phonons or spin–orbit coupling, but for the values that name the coupling", "program": "dft"}, "notes": ["Coordinates of k are in the reciprocal axes of the conventional cell."], "structure": {"cell": {"a": 5.482, "b": 8.143, "c": 6.526}, "sites": [["Zn", "4a", 0, 0, 0], ["Se", "4c", 0, 0.3509, 0.25], ["O", "8f", 0, 0.2437, 0.0391], ["O", "8g", 0.2456, 0.4723, 0.25]], "relaxed_in": "r²SCAN", "starting_structure": "a calculated one from the Open Quantum Materials Database"}, "values": {"band_gap_eV": 4.24, "gap_type": "indirect", "valence_top_at": "zone-boundary point k = (0, 1, 0)", "conduction_bottom_at": "Γ", "least_direct_gap_eV": 4.58, "least_direct_gap_at": "Γ", "band_gap_with_spin_orbit_eV": 4.23}, "ground_state": {"method": "r²SCAN", "program": "dft", "energy_above_hull_meV_per_atom": 0, "band_gap_eV": 2.89, "magnetic_order": "none"}, "notes_on_the_results": {"notes": ["The gap with spin–orbit coupling is HSE06's, less the 0.01 eV that the coupling takes from the gap in r²SCAN on this structure."], "on_the_method": {"known_error": "In our tests on crystals other than halides to which it gave 4 to 6 eV, HSE06 missed 14 measured band gaps by 0.4 eV on average, nearly always too narrow, and 28 edges of absorption by as much, either way."}}, "run_times": {"this_property": ["HSE06 single point with band energies (12 atoms, 84 k-points, bands at 5 k-points): 15 s on 16 vCPUs (AMD EPYC).", "r²SCAN+SOC single point with band energies (12 atoms, 60 k-points, with a search for the band edges over many further k-points): 13 s on 16 vCPUs (AMD EPYC).", "Together these used 7.5 vCPU-minutes.", "Of these, the runs added for a study of the band edges with spin–orbit coupling (methods run: r²SCAN+SOC) used 3.5 vCPU-minutes.", "A calculation may also rest on runs that weren't added for it."]}}